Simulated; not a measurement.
{"formula": "LiSr3In2", "space_group": "P-3m1", "property": "electric field gradients and quadrupole couplings", "method": {"name": "r²SCAN", "program": "dft", "known_error": "In our tests on 74 crystals, none a known magnet or with a U, 83 quadrupole couplings lay typically 10% from the measured ones, but small ones can be far off, and in four salts with nearly degenerate d orbitals Fe's Mössbauer splittings were mostly 1.6 to 3 times too large."}, "notes": ["The gradients are for atoms at rest. Vzz is the tensor's principal value of largest size. A coupling is the size of eQVzz/h, for the isotope's tabulated quadrupole moment Q (Stone, IAEA, INDC(NDS)-0833, 2021). A site's number counts its element's sites in the structure's order.", "Spin–orbit coupling is left out, which can move the gradients at and beside In. In our tests it moved some heavy elements' by next to nothing, and Bi's in Bi₂Se₃ by over half.", "The gradients are those of the magnetic state, whose order, uneven filling of the orbitals or slight distortion can give a site a gradient or an asymmetry that the structure's symmetry forbids. Where it makes a site's atoms differ, the largest is given. An NQR line leaves out the hyperfine field of that order, which would split it."], "caution": "Some of these results are doubtful; see the notes after them.", "structure": {"cell": {"a": 5.783, "c": 14.183}, "sites": [["Li", "2d", "1/3", "2/3", 0.169], ["Sr", "2c", 0, 0, 0.2539], ["Sr", "2d", "1/3", "2/3", 0.4215], ["Sr", "2d", "1/3", "2/3", 0.9182], ["In", "1a", 0, 0, 0], ["In", "1b", 0, 0, 0.5], ["In", "2d", "1/3", "2/3", 0.6722]], "relaxed_in": "r²SCAN", "starting_structure": "a calculated one from the Alexandria database"}, "values": {"sites": {"Li": {"Vzz_1e21_V_per_m2": -0.01}, "Sr1": {"Vzz_1e21_V_per_m2": -1.07, "asymmetry": 0.0, "isotope": "87Sr", "quadrupole_coupling_size_MHz": 7.88, "highest_NQR_line_MHz": 1.31}, "Sr2": {"Vzz_1e21_V_per_m2": 0.68, "asymmetry": 0.0, "isotope": "87Sr", "quadrupole_coupling_size_MHz": 5.02, "highest_NQR_line_MHz": 0.837}, "Sr3": {"Vzz_1e21_V_per_m2": 0.57, "asymmetry": 0.0, "isotope": "87Sr", "quadrupole_coupling_size_MHz": 4.19, "highest_NQR_line_MHz": 0.699}, "In1": {"Vzz_1e21_V_per_m2": 1.55, "asymmetry": 0.0, "Vzz_axis": "along c (towards a neighbouring Sr)", "isotope": "115In", "quadrupole_coupling_size_MHz": 28.8, "highest_NQR_line_MHz": 4.81}, "In2": {"Vzz_1e21_V_per_m2": 0.71, "asymmetry": 0.0, "Vzz_axis": "along c (towards a neighbouring Sr)", "isotope": "115In", "quadrupole_coupling_size_MHz": 13.2, "highest_NQR_line_MHz": 2.2}, "In3": {"Vzz_1e21_V_per_m2": 0.73, "asymmetry": 0.0, "Vzz_axis": "along c (towards a neighbouring Sr)", "isotope": "115In", "quadrupole_coupling_size_MHz": 13.7, "highest_NQR_line_MHz": 2.28}}}, "ground_state": {"method": "r²SCAN", "program": "dft", "energy_above_hull_meV_per_atom": 15, "magnetic_order": "ferrimagnetic", "kind_of_order_is_decided_in_this_method": false}, "notes_on_the_results": {"notes": ["At In1, a coarser mesh of k-points changes the gradient by 6%.", "At In2, a coarser mesh of k-points changes the gradient by 9%.", "At In3, a coarser mesh of k-points changes the gradient by 12%.", "By Löwdin's projections, In1's p orbital along the axis of Vzz holds 0.89 electrons, and the two across it 0.92 each on average; In2's p orbital along the axis of Vzz holds 0.68 electrons, and the two across it 0.70 each on average; In3's p orbital along the axis of Vzz holds 0.80 electrons, and the two across it 0.81 each on average. These counts move charge from anions to cations, so they compare only between sites with like neighbours, and to about 0.03 electron. In our tests an imbalance of under 0.2 electron followed the gradient poorly.", "At Li, Sr1, Sr2 and Sr3, a coarser mesh of k-points may change the gradient by up to a quarter, or by 0.04 × 10²¹ V/m² where it is small.", "At Li the asymmetry comes out as 0.00, and 7Li's coupling and highest NQR line as 0.008 and 0.004 MHz. Only Vzz is given as a value, and it shows only that the gradient is near zero, since in a metal so small a one may be mostly the k-mesh's noise.", "The remaining notes are on the crystal's structure and ground state.", "The magnetic order is undecided, since the lowest states are too close to rank with confidence. DFT often gives a metal weak moments that the real one lacks, so this one's may not be real."]}, "run_times": {"this_property": ["r²SCAN single point with electric field gradients, 2 runs (12 atoms, spin-polarised): 49 s (243 k-points) and 2.0 min (605 k-points) on 16 vCPUs (Intel Xeon).", "r²SCAN single point (12 atoms, 243 k-points, spin-polarised): 86 s on 16 vCPUs (Intel Xeon).", "Together these used 69 vCPU-minutes."]}}